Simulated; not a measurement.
{"formula": "K3NaRu2O8", "space_group": "C2/c", "property": "relaxed structure and formation energy", "method": {"name": "r²SCAN", "program": "dft", "known_error": "On oxides and halides in our tests, it missed measured formation enthalpies by 0.07 eV per atom and volumes by 1% on average. Its competing phases and elements may have used any of our builds. Put on one zero, their energies agreed within 0.13 meV per atom in nine of ten, but about one magnetic run in fifty ended in another state."}, "notes": ["The hull is built from a list of measured and predicted phases of these elements, in the same method. Most of those were relaxed by a learned potential and then loosely by DFT, which in a few left the potential's cell as it was.", "In our tests the cohesive energies of 22 transition metals missed by 0.4 eV per atom on average, and a compound carries its elements' errors in proportion.", "A label such as K1 counts that element's sites, in the structure's order.", "The formation energy is relative to bcc K, bcc Na, hcp Ru and O₂ molecules.", "Its gap is called direct or indirect in the zone of the magnetic cell, which is twice as large as the crystal's primitive cell and folds its bands.", "The calculation leaves out spin–orbit coupling, which is strong on Ru, and can change or remove the moments, and with them the order and any gap.", "r²SCAN can choose the wrong magnetic order, or give one to a crystal that really has none."], "caution": "Some of these results are doubtful; see the notes after them.", "values": {"formation_energy_eV_per_atom": -1.476, "energy_above_hull_meV_per_atom": 21, "cohesive_energy_eV_per_atom": 4.26, "band_gap_eV": 1.26, "gap_is_direct": true, "least_direct_gap_eV": 1.26, "density_g_per_cm3": 3.38, "volume_Å3_per_atom": 16.5, "magnetic_order": "antiferromagnetic", "kind_of_order_is_decided_in_this_method": true, "net_moment_μB_per_formula_unit": 0.0, "dimensions_of_bonding": 3, "is_polar": false, "nearest_neighbours_Å": {"Ru–O": 1.75, "Na–O": 2.35, "K–O": 2.6}, "neighbours": {"K1": "10 O at 2.73 to 3.36 Å", "K2": "9 O at 2.60 to 3.18 Å [1 more O at 3.74 Å]", "Na": "6 O (4 at 2.35 and 2 at 2.42 Å) [NaO₆ octahedron, angles 82 to 98°]", "Ru": "4 O at 1.75 to 1.79 Å [RuO₄ tetrahedron, angles 102 to 117°]", "O1": "1 Ru at 1.77 Å, 1 Na at 2.42 Å and 3 K (1 at 2.73, 1 at 2.88 and 1 at 3.18 Å)", "O2 and O4": "1 Ru at 1.78 to 1.79 Å, 1 Na at 2.35 Å and 4 K at 2.83 to 3.10 Å", "O3": "1 Ru at 1.75 Å and 3 K (1 at 2.60, 1 at 2.86 and 1 at 3.36 Å)"}, "shortest_distances_of_other_pairs_Å": {"K–Ru": 3.41, "K–Na": 3.54, "Na–Ru": 3.92, "K–K": 3.92}, "lowest_mixture_of_other_formulas": [{"formula": "K2RuO4", "space_group": "P2_1/c", "share_of_atoms": 0.75, "formation_energy_eV_per_atom": -1.506, "structure_is_by_analogy": true}, {"formula": "Na2RuO4", "space_group": "P2_1/c", "share_of_atoms": 0.25, "formation_energy_eV_per_atom": -1.469, "structure_is_from": "the Materials Project"}], "energy_above_that_mixture_meV_per_atom": 21}, "structure": {"cell": {"a": 10.244, "b": 5.958, "c": 15.145, "beta": 91.42}, "sites": [["K", "4e", 0, 0.0672, 0.25], ["K", "8f", 0.1706, 0.4705, 0.9188], ["Na", "4a", 0, 0, 0], ["Ru", "8f", 0.1648, 0.4749, 0.6427], ["O", "8f", 0.0677, 0.2336, 0.6234], ["O", "8f", 0.0836, 0.305, 0.0824], ["O", "8f", 0.1818, 0.4316, 0.2521], ["O", "8f", 0.1851, 0.0481, 0.4128]], "relaxed_in": "r²SCAN", "before_relaxation": {"source": "a calculated one from the Materials Project", "space_group": "C2/c", "cell": {"a": 10.219, "b": 5.945, "c": 15.147, "beta": 91.5}, "sites": [["K", "4e", 0, 0.0675, 0.25], ["K", "8f", 0.1717, 0.4695, 0.9194], ["Na", "4a", 0, 0, 0], ["Ru", "8f", 0.1643, 0.4743, 0.6429], ["O", "8f", 0.069, 0.2299, 0.6228], ["O", "8f", 0.0816, 0.3062, 0.0823], ["O", "8f", 0.1808, 0.4328, 0.2528], ["O", "8f", 0.1846, 0.0448, 0.4127]]}}, "notes_on_the_results": {"notes": ["DFT reaches this structure both by itself and after a learned potential has taken the relaxation's first steps. No distortion of lower symmetry was looked for, except any that an order of spins or orbitals brings, so the crystal may be unstable against one.", "Through its 6 O, Na shares corners with 6 Ru. Through its 4 O, Ru shares corners with 3 Na. That count leaves out K.", "Another structure of this formula, one from the Materials Project in space group P-3m1, lies 6 meV per atom above the crystal.", "Without a U, the gap in r²SCAN of a compound with moments on an open d shell can be several times too narrow."]}, "run_times": {"relaxation_and_ground_state": ["The learned potential PET-MAD, first guess at the structure, which DFT may not use (28 atoms): 18 s on 4 vCPUs (AMD EPYC).", "r²SCAN single point, 16 runs (spin-polarised): from 8 s (28 atoms, 24 k-points) to 38 s (56 atoms, 48 k-points) on 16 vCPUs, summing to 4.7 min.", "r²SCAN single point (28 atoms, 24 k-points, light settings): 13 s on 4 vCPUs (AMD EPYC).", "r²SCAN relaxation, 3 runs (28 atoms, spin-polarised): from 10 s (16 k-points, 3 steps) to 31 s (42 k-points, 6 steps) on 16 vCPUs (AMD EPYC), summing to 51 s.", "r²SCAN single point with band energies, 2 runs (56 atoms, 48 k-points, spin-polarised): 1.7 min (bands at 32 k-points) and 2.0 min (bands at 46 k-points) on 16 vCPUs (AMD EPYC).", "Together these used 2.5 vCPU-hours."]}}